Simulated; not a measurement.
{"formula": "Y3Fe2Ga3O12", "space_group": "Ia-3d", "property": "refractive index and optical absorption", "method": {"name": "r²SCAN+U by independent particles, moved to HSE06's gap, without excitons, local fields, phonons or spin–orbit coupling", "program": "dft", "known_error": "We have no test on magnets, and in our tests on 54 other crystals with direct gaps over 1.2 eV, it missed the refractive index measured below the gap by 3% on average."}, "notes": ["In a magnet one shift for all transitions is crude, and those within an ion's own shell, which colour many such crystals, are missing. Its magnetic order, with its orbitals, has less symmetry than the given structure, and so adds to any difference between polarisations. Domains, or warmth, would average that part out.", "The onsets share the error of HSE06's gap. In our tests on 44 magnetic insulators of 3d metals, HSE06 missed the measured gap, mostly an edge of absorption, by 0.7 eV on average, and was usually too wide.", "The remaining notes are on the crystal's structure and ground state.", "In our tests on oxides, the gap in r²SCAN with a U missed measured ones by 0.5 eV on average, and was about as often too wide as too narrow.", "r²SCAN+U can choose the wrong magnetic order, or give one to a crystal that really has none."], "caution": "Some of these results are doubtful; see the notes after them.", "structure": {"cell": {"a": 12.343}, "sites": [["Y", "24c", 0.125, 0, 0.25], ["Fe", "16a", 0, 0, 0], ["Ga", "24d", 0.375, 0, 0.25], ["O", "96h", 0.0278, 0.0569, 0.6517]], "relaxed_in": "r²SCAN+U (U = 2.5 eV on Fe)", "starting_structure": "a calculated one from the Materials Project"}, "values": {"refractive_index_at_long_wavelengths": 1.97, "electronic_permittivity": 3.87, "refractive_index_at_589_nm": 2.01, "abbe_number": 31, "onset_of_direct_absorption_at_1_per_μm_eV": 4.17, "onset_above_band_gap_eV": 0.11, "onset_of_direct_absorption_at_10_per_μm_eV": 4.3, "direct_absorption_at_589_nm_per_μm": 0, "efficiency_of_an_ideal_solar_cell_0.5_μm_thick_by_direct_absorption_percent": 0.0}, "ground_state": {"method": "r²SCAN+U", "program": "dft", "energy_above_hull_meV_per_atom": 0, "magnetic_order": "antiferromagnetic"}, "notes_on_the_results": {"notes": ["Every transition is moved up by 1.06 eV, which makes the least direct gap 4.06 eV, as in HSE06. That is also its band gap.", "The transition across r²SCAN+U's least direct gap, at Γ, is forbidden or nearly so: its Kane energy 2|p|²/m is under 0.01 eV. The first transition at that point whose mean Kane energy is 1 eV or more lies 1.20 eV higher.", "The polarisations' onsets lie close together: their spread, from where one reaches 1 per μm to where all do, is 0.01 eV.", "Up to 11 eV, the mean ε₂, smoothed by 0.1 eV, has 6 peaks, of which the lowest in energy and the most prominent are 0.58 at 4.3 eV, 2.6 at 5.2 eV, 2.7 at 6.4 eV and 4.4 at 9.0 eV.", "The order of its spins splits polarisations that the given structure makes alike, so the spread of the onsets is unsure, and the birefringence may owe something to that order."]}, "run_times": {"this_property": ["HSE06 single point (80 atoms, 2×2×2 k-mesh, spin-polarised): 56 s on 32 vCPUs (AMD EPYC).", "r²SCAN+U single point with independent-particle optics (80 atoms, 4×4×4 k-mesh, 665 bands, k·p interpolation between the k-points, spin-polarised): 8.4 min on 16 vCPUs (Intel Xeon).", "r²SCAN+U single point with independent-particle optics (80 atoms, 4×4×4 k-mesh, 1 k-point for the optics, 217 empty bands, spin-polarised): 6.5 min on 16 vCPUs (Intel Xeon).", "Together these used 4.5 vCPU-hours."]}}